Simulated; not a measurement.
{"property": "migration barrier, by several methods", "host": "SiC", "host_structure": "4H", "defect": "interstitial Pt", "charge": 0, "unpaired_electrons": 0, "definition": "The highest point of the lowest path that was found on which the guest can travel without end in at least one direction, counted from the defect's lowest form (a form is a relaxed local minimum), at a fixed charge and spin. As for diffusion in equilibrium, the path needn't pass through that form, though a guest that starts there has to get out of it first. The guest may take a host atom's site while that atom stays beside it (within 3.3 Å for the lowest form, unless the path has a lower one, and about 4.7 Å on the way, or 0.3 Å more in the larger cell). It leaves out the energy to form the defect, and any trapping at others. That path is r²SCAN's, for travel within the (0 0 1) plane. A rough first look in r²SCAN tried the charges +2, +1 and 0. This one was taken as the lowest of those over part of the gap. It needn't be the stable one at a given Fermi level.", "in_every_method": "The structures are r²SCAN's, in fixed supercells on the host's r²SCAN lattice, and the other methods' values are at those. A method shares the doubts of those that it builds on. There is no zero-point, thermal or spin–orbit term, and the two functionals have no added dispersion term. The values are for supercells with no spin polarisation, and a state with opposite moments on two parts of the defect can be lower.", "check_against_measurements": "Only the two functionals were set against measurements of anything like this defect. The search can miss a lower form or path, which no later method would mend, and a measured barrier can include trapping or be along a harder direction.", "methods": [{"method": "r²SCAN", "program": "dft", "how": "Plane-wave PAW DFT, on the host's r²SCAN lattice, with the supercell fixed and all atoms free. Forms were relaxed from many starts and joined by climbing-image elastic bands, in r²SCAN at 420 eV, in 96 sites with one mean-value k-point. The search then went on from its low forms and hops in 400 sites with one mean-value k-point. In all it took 149 relaxations and 131 bands in r²SCAN. r²SCAN's barrier is from single points on the deciding structures, at 520 eV with 2×2×2 k-points. Those runs were made earlier, and aren't among the times below.", "known_error": "It missed 10 loosely measured barriers of interstitials, most in nitrides, by 0.43 eV on average (at worst 1.15 too low).", "barrier_eV": 0.87}, {"method": "HSE06", "program": "dft", "how": "r²SCAN's value, plus the change from r²SCAN to HSE06 in self-consistent single points, in 96 sites at 520 eV with one mean-value k-point.", "known_error": "With its own structures it did about as well as r²SCAN on those.", "barrier_eV": 0.85}, {"method": "RPA+ on r²SCAN's orbitals", "program": "dft", "how": "r²SCAN's value, plus the change from r²SCAN to exact exchange with random-phase correlation and a local short-range correction, evaluated once on r²SCAN's orbitals. That is for the whole cell of 96 sites at 500 eV, without the cores' correlation, at the one k-point (½, ½, 0).", "known_error": "It wasn't checked on this sort of defect, and was no nearer than r²SCAN to other guests' measured barriers. Another k-point moved its change by up to 0.24 eV in a test with a small gap, and by 0.03 or less in four others.", "barrier_eV": 0.87, "each_run_with_its_scf": ["13.5 minutes on 32 vCPUs, with 20 GiB", "11.0 minutes on 32 vCPUs, with 20 GiB"]}, {"method": "RPA+ on HSE06's orbitals", "program": "dft", "how": "HSE06's value, plus the change from HSE06 to exact exchange with random-phase correlation and a local short-range correction, evaluated once on HSE06's orbitals. That is for the whole cell of 96 sites at 500 eV, without the cores' correlation, at the one k-point (½, ½, 0).", "known_error": "It wasn't checked on this sort of defect, and was no nearer than r²SCAN to other guests' measured barriers. Other k-points moved its change by up to 0.05 eV in five hops in Si and Ge.", "barrier_eV": 0.87, "each_run_with_its_scf": ["14.2 minutes on 32 vCPUs, with 25 GiB", "13.3 minutes on 32 vCPUs, with 25 GiB"]}, {"method": "CCSD(T) embedded in RPA+", "program": "dft", "how": "The value in RPA+ on HSE06's orbitals, plus the change when coupled cluster with singles, doubles and perturbative triples replaces it for 50 electrons on and around 1 Pt, 4 C and 6 Si, in the same cell and at the same k-point. It keeps about 8 to 11 virtual natural orbitals for each occupied one, with an MP2 correction for more. The rest of the crystal stays in RPA+.", "known_error": "It wasn't checked on this sort of defect, and was no nearer than r²SCAN to other guests' measured barriers. A larger region or more virtual orbitals moved it by up to 0.03 eV in five simple closed-shell hops.", "barrier_eV": 0.86, "each_run_with_its_scf_and_rpa": ["32.8 minutes on 32 vCPUs, with 34 GiB", "31.1 minutes on 32 vCPUs, with 33 GiB"]}], "warnings_in_those_runs": {"correlation_precision": "With these settings, the correlated method runs partly below double precision."}, "structures": {"about": "r²SCAN's places in the smaller cell, in Å, of the atoms near the change, at the minimum and then at the saddle, where like atoms are paired by nearness. The saddle needn't lie beside the minimum, so the arrows needn't show a single hop, and an atom's periodic image may be nearer to the guest than the place that is shown. A star marks CCSD(T)'s region.", "unit_cell_ang": [[3.078, 0.0, 0.0], [-1.539, 2.665, 0.0], [0.0, 0.0, 10.077]], "supercell_ang": [[0.0, 0.0, 10.077], [0.0, 10.661, 0.0], [-9.233, -5.33, 0.0]], "atoms": ["Pt* 0.00 0.00 0.00 → 0.50 0.09 -0.57", "C* 1.28 -1.53 -0.09 → 1.29 -1.68 -0.07", "C* -0.35 1.98 0.06 → -0.40 1.88 0.11", "Si* 1.40 1.32 0.90 → 1.33 1.27 0.98", "Si* 1.26 -1.08 -1.88 → 1.30 -1.45 -1.90", "C* -1.95 -1.05 0.04 → -1.88 -0.98 0.07", "C* 1.25 0.81 -2.46 → 1.21 0.98 -2.51", "Si* -0.32 -2.11 0.75 → -0.33 -1.97 0.72", "Si* -1.98 0.84 0.76 → -1.86 0.83 0.72", "Si* -0.30 1.76 -1.86 → -0.36 1.84 -1.92", "Si* -1.88 -0.98 -1.86 → -1.84 -0.96 -1.83", "C -0.34 -1.88 -2.50 → -0.36 -1.95 -2.53", "C 2.90 1.81 0.07 → 2.85 1.82 0.11", "Si 2.78 1.71 -1.83 → 2.75 1.74 -1.82", "C 1.27 0.90 2.69 → 1.26 0.89 2.73", "C -1.84 0.83 -2.46 → -1.87 0.84 -2.48", "Si -0.30 -0.06 3.19 → -0.30 -0.06 3.22", "C -0.31 -1.88 2.61 → -0.30 -1.84 2.59"]}, "run_times": ["r²SCAN single point, in the DFT code, 2 runs (97 atoms): 7 to 9 s each on 16 vCPUs (AMD EPYC).", "HSE06 single point, in the DFT code, 2 runs (97 atoms): 34 s each on 16 vCPUs (AMD EPYC).", "RPA+ single point on r²SCAN's orbitals, in the DFT code, 2 runs (97 atoms): 662 to 814 s each on 32 vCPUs (AMD EPYC).", "RPA+ single point on HSE06's orbitals, in the DFT code, 2 runs (97 atoms): 802 to 854 s each on 32 vCPUs (AMD EPYC).", "CCSD(T) within RPA+ single point on HSE06's orbitals, in the DFT code, 2 runs (97 atoms): 1,870 to 1,971 s each on 32 vCPUs (AMD EPYC)."]}